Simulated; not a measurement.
{"formula": "BaCdSbF", "space_group": "P4/nmm", "property": "lattice thermal conductivity", "of": {"temperature_K": 600}, "method": {"name": "the phonons' Boltzmann equation with three-phonon, four-phonon and isotope scattering, and wave-like tunnelling between branches, on forces from r²SCAN+rVV10", "program": "The DFT code, phono3py 4.13 and FourPhonon 1.3, with our own scripts for the force constants", "known_error": "In our tests near 300 K, some in PBEsol, crystals that were too anharmonic for this method or had imaginary modes came out at 0.3 to 4 times the measured value."}, "notes": ["Wavevectors q are in the reciprocal axes of the conventional cell.", "The values leave out spin–orbit coupling.", "The remaining notes are on the crystal's structure and ground state.", "Without spin–orbit coupling, a narrow gap in r²SCAN+rVV10 of a compound of Sb, Te, Hg or Tl can be too wide as well as too narrow.", "With spin–orbit coupling a gap in r²SCAN+rVV10 is usually too narrow, so it needn't be nearer the real one than the gap without."], "caution": "Some of these results are doubtful; see the notes after them.", "structure": {"origin_choice": 2, "cell": {"a": 4.595, "c": 9.659}, "sites": [["Ba", "2c", 0.25, 0.25, 0.3601], ["Cd", "2a", 0.75, 0.25, 0], ["Sb", "2c", 0.25, 0.25, 0.8126], ["F", "2b", 0.75, 0.25, 0.5]], "relaxed_in": "r²SCAN+rVV10", "starting_structure": "a measured one from the Crystallography Open Database"}, "values": {"conductivity_W_per_m_K": null}, "ground_state": {"method": "r²SCAN+rVV10", "program": "dft", "energy_above_hull_meV_per_atom": 0, "magnetic_order": "none"}, "notes_on_the_results": {"notes": ["The conductivity isn't settled, since in displacements as large as thermal motion's at 600 K the cubic forces are 33.1% of the harmonic ones, and we trust force constants of the lattice at rest only up to 30%. Its phonons' widths are on average 6.6% of their frequencies. The fitted force constants give no imaginary phonon.", "The solution itself came to 1.23 W/(m K), as a mean over directions. That and the figures below may be far off, and count as no values. In our tests, crystals that were too anharmonic mostly came out at 0.4 to 0.9 times their measured conductivities, but CuI at 4 times. The force constants were fitted to the forces in 90 randomly displaced supercells, with Born charges found by perturbation theory with r²SCAN.", "By direction, the solution came to 1.40 W/(m K) in the plane of a and b, and 0.88 along c.", "The heat capacity is 1.61 MJ/(m³ K). In displacements as large as classical thermal motion's, the cubic forces are 33% of the harmonic ones. The strongest bonds set that figure, which says little of a loosely held atom. Over all the modes, most of which carry little heat, the phonons' widths are on average 6.6% of their frequencies. Four-phonon collisions make 15% of the scattering of those that carry the heat.", "Half of the heat is carried by phonons below 32 cm⁻¹, and nine tenths below 75, in a spectrum that reaches 308 and whose widest gap runs from 165 to 189. Half is carried by free paths of over 15 nm, in modes that hold 1.00% of the heat capacity. Half is carried by phonons that are faster than 1.8 km/s, and half by those that live longer than 7.5 ps. These medians follow whichever modes still carry the heat, so more scattering can raise them.", "By frequency, in steps of 20 cm⁻¹ from zero, the shares of the heat are 19, 42, 21, 9, 2, 2 and 1%, with 4% above 140. By branch, counted from the lowest at each wavevector, the first 6 carry 24, 20, 31, 5, 6 and 3%, and the other 18 together 12%.", "These are the 8 modes with the largest shares of the heat on this mesh of 1,183 wavevectors, each with its number of equivalent wavevectors, its frequency, speed and lifetime, and their joint share: branch 3 at q = (1/13, 0, 0), ×4, 22 cm⁻¹, 3.8 km/s, 45 ps, 7.9%; branch 3 at q = (1/13, 0, 1/7), ×8, 27 cm⁻¹, 3.6 km/s, 15 ps, 3.8%; branch 3 at q = (0, 0, 1/7), ×2, 13 cm⁻¹, 2.7 km/s, 87 ps, 3.3%; branch 1 at q = (1/13, 0, 1/7), ×8, 12 cm⁻¹, 1.6 km/s, 59 ps, 3.0%; branch 2 at q = (1/13, 1/13, 0), ×4, 19 cm⁻¹, 2.2 km/s, 49 ps, 2.4%; branch 3 at q = (1/13, 1/13, 0), ×4, 27 cm⁻¹, 3.4 km/s, 19 ps, 2.2%; branch 1 at q = (1/13, 0, 0), ×4, 10 cm⁻¹, 1.7 km/s, 51 ps, 1.8%; branch 2 at q = (1/13, 1/13, 1/7), ×8, 21 cm⁻¹, 2.2 km/s, 21 ps, 1.8%. The modes nearest Γ also stand for the longer waves that the mesh misses, so their shares, and those of the lowest frequencies, depend on the mesh. The four-phonon rates are sampled at random, so the lifetime and share of a mode that is scattered mostly that way can be far off.", "It would be 18% higher without four-phonon scattering, the same with one isotope of each element, and 1% lower by relaxation times, which treat every collision as resisting the flow. Tunnelling between modes gives 10% of it, or 0.13 W/(m K), which is left out of the shares of the heat above. Our own correction for the longest sound waves, which phono3py's mesh samples poorly, gives 12% of the conductivity. In grains of 100 nm, whose walls scatter every phonon, it is 0.96 W/(m K), or 78% as much. That includes 0.13 W/(m K) of tunnelling, which was calculated again with the walls' scattering added to the modes' widths. Of the heat in those grains, tunnelling aside, half is carried below 40 cm⁻¹ and nine tenths below 92, and the lowest three branches carry 67%. With tunnelling, the conductivity within such a grain is 1.10 W/(m K) along a, 1.10 along b and 0.68 along c. Tunnelling isn't calculated again for the mean values without four-phonon scattering and with one isotope of each element, but is held at 0.13 W/(m K).", "By the fitted force constants, the lowest optical mode at Γ is 49 cm⁻¹, moving the atoms mostly perpendicular to c, with 59% of its kinetic energy on Sb and 32% on Cd; and the lowest mode of the waves that double the cell, at Z, is 27 cm⁻¹, moving the atoms mostly perpendicular to c, with 50% of its kinetic energy on Ba, 34% on Sb and 10% on Cd. Under 40 cm⁻¹ the fit can be off by tens of cm⁻¹, and can hide a weak instability. A mode can be low because its atoms are heavy, so these shares needn't show which atom is held most loosely.", "At 600 K its phonons are strongly damped. Heat then also shifts their frequencies, which is left out, and can change the value by a third or more.", "A separate calculation of its harmonic spectrum, by frozen waves, found no imaginary mode at its own wavevectors."]}, "run_times": {"this_property": ["Drawing of randomly displaced supercells: 1 s on 4 vCPUs (Intel Xeon).", "r²SCAN+rVV10 single point, 80 runs: from 8 s (32 atoms, 2×2×2 k-mesh) to 41 s (40 atoms, 3×3×3 k-mesh) on 16 vCPUs (AMD EPYC), summing to 19 min.", "r²SCAN+rVV10 single point, 14 runs (24 atoms, 12 k-points): 22 to 31 s each on 4 vCPUs (AMD EPYC), summing to 6.3 min.", "r²SCAN DFPT permittivity and Born charges with their ground state (8 atoms, 192 k-points, further k-points of its own for the field's response): 63 s on 4 vCPUs (Intel Xeon 6975P-C).", "phono3py and FourPhonon, phonon Boltzmann transport with three-phonon scattering and randomly sampled four-phonon processes, after a fit of force constants to given forces (8 atoms, 1,183 three-phonon q-points): 2.0 min on 16 vCPUs (AMD EPYC).", "Together these used 6.0 vCPU-hours."]}}